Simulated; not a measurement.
{"material": "amorphous Si₇₀Ge₁₆Al₁₄ oxide", "family": "silicate glasses and oxynitrides", "design": {"base": "Si", "second": "Ge", "second_percent": 16, "third": "Al", "third_percent": 14, "fourth": null, "fourth_percent": 0, "nitrogen": 0}, "nominal_atomic_percent": {"Al": 4.78, "Ge": 5.46, "O": 65.87, "Si": 23.89}, "method": "One cell of this glass, which learned potentials quenched from the melt and DFT then relaxed. One cell's values scatter about the glass's. Springs kept the hot anions from pairing. So fast a quench leaves more disorder than a real glass has, and the composition may really crystallise or unmix. VASP then calculated the cells in r²SCAN+rVV10 at one k-point, without spin. A cell counts as relaxed if no force is over 0.15 eV/Å. A learned potential proposes how the ions follow a strain or a field, and directions in which it slides are pinned. That can leave one cell's modulus a fifth too high. The moduli are Voigt's averages, an upper bound. Neighbours are counted within 1.32 times the cation's usual distance to its three nearest anions, and their means are over the cations. The mean bond length averages each kind of bond's median. The formation energy is from the elements' crystals and molecules, whose runs had their own cutoff and k-meshes, with no correction. The electrons' responses are plain r²SCAN's. The spectrum is of independent electrons on a finer mesh, with the empty bands raised by HSE06's shift. Tauc's line is fitted where α is 30,000 to 100,000 per cm, and no gap is given where it ends well below the cells' lowest transitions. The index is at 633 nm, from ε∞ in a finite field, with that spectrum's dispersion.", "check_against_measurements": {"summary": "Against measurements on dense films and bulk glasses of oxides and oxynitrides, this method's mean error, and its root-mean-square error in a change, were: density 1% low and 5% (45 cases); Young's modulus 18% low and 21% (29 cases); index 1% high and 3% (34 cases); dielectric constant κ 3% low and 37% (76 cases); Tauc gap 13% low and 23% (31 cases, and 1 with no value). Over amorphous materials of all sorts, they were 1% high and 2% for 50 bond lengths, and 1% high and 13% for 53 coordination numbers. No formation energy or thermal conductivity was compared.", "properties": {"density": {"bar": "met", "least_change_taken_as_resolved": "12%"}, "Young's modulus": {"bar": "missed, with an error in a change of 21% (23% among films), against a bar of 11% and 64% for predicting no change", "least_change_taken_as_resolved": "26%"}, "refractive index": {"bar": "missed, with an error in a change of 4.1% among films, against a bar of 3.5% and 19% for predicting no change", "least_change_taken_as_resolved": "7%"}, "dielectric constant κ": {"bar": "missed, with an error in a change of 37% (45% among films), against a bar of 15% and 90% for predicting no change", "least_change_taken_as_resolved": "57%"}, "Tauc gap": {"bar": "missed, with an error in a change of 23%, against a bar of 9% and 39% for predicting no change", "least_change_taken_as_resolved": "26%"}, "mean bond length": {"bar": "missed, with an error in a change of 2.7% among films, against a bar of 2% and 22% for predicting no change", "least_change_taken_as_resolved": "4%"}, "mean coordination number": {"bar": "missed, with an error in a change of 13% (15% among films), against a bar of 10% and 69% for predicting no change", "least_change_taken_as_resolved": "17%"}}}, "atoms_in_the_cell": {"Al": 6, "Ge": 5, "O": 67, "Si": 24}, "density_g_per_cm3": 2.49, "youngs_modulus_gpa": 67.639, "mean_coordination": 3.971, "mean_bond_length_angstrom": 1.653, "formation_energy_ev_per_atom": -2.794, "static_dielectric_constant": 4.215, "refractive_index": 1.499, "tauc_gap_ev": 6.284, "bulk_modulus_gpa": 41.364, "shear_modulus_gpa": 27.552, "electronic_dielectric_constant": 2.22, "hse06_gap_between_levels_at_gamma_ev": 6.05, "failures": [], "structure_from_the_learned_potential": {"cubic_cell_side_angstrom": 11.51, "positions_angstrom": {"Al": [[3.125, 5.271, 8.049], [4.385, 2.975, 7.2], [7.244, 5.877, 0.686], [10.316, 1.232, 2.69], [8.291, 4.923, 6.875], [2.154, 4.622, 2.091]], "Ge": [[6.446, 3.01, 11.188], [10.567, 6.268, 8.411], [11.17, 11.044, 0.785], [4.68, 11.4, 6.912], [10.298, 7.598, 2.971]], "O": [[8.102, 2.74, 0.053], [5.931, 4.302, 0.846], [3.097, 0.897, 0.848], [10.532, 3.796, 0.369], [10.068, 8.418, 10.927], [0.75, 3.439, 9.834], [2.656, 3.5, 7.814], [11.146, 0.087, 6.885], [7.633, 10.765, 3.677], [7.426, 10.099, 1.086], [1.113, 5.558, 3.055], [7.172, 5.677, 7.909], [3.626, 11.25, 10.167], [9.301, 7.43, 8.673], [2.836, 6.431, 6.851], [6.056, 10.775, 10.361], [0.002, 8.615, 3.668], [1.996, 2.913, 2.215], [0.363, 9.496, 1.022], [3.087, 2.323, 10.115], [8.495, 11.398, 10.577], [0.618, 5.96, 5.59], [9.664, 11.078, 2.022], [7.641, 3.955, 5.675], [0.486, 7.088, 7.899], [2.464, 5.704, 9.544], [1.201, 1.4, 8.406], [4.725, 10.09, 8.089], [4.555, 8.686, 10.393], [8.549, 11.313, 6.079], [5.075, 3.094, 5.642], [5.359, 1.682, 11.152], [4.588, 2.404, 2.271], [10.919, 7.079, 1.427], [4.737, 1.396, 7.794], [10.939, 5.626, 10.019], [6.02, 7.123, 0.727], [6.507, 3.841, 9.668], [9.923, 5.134, 7.282], [10.984, 2.631, 6.721], [2.942, 0.683, 3.448], [1.135, 7.586, 10.958], [9.319, 2.551, 2.312], [1.475, 1.804, 5.273], [9.513, 10.357, 8.358], [10.05, 1.359, 8.891], [1.4, 5.086, 0.306], [3.855, 4.941, 2.334], [10.448, 9.436, 5.871], [1.082, 10.738, 4.636], [0.177, 0.936, 1.59], [8.844, 8.566, 2.713], [7.097, 1.644, 4.653], [11.028, 11.141, 10.562], [3.511, 6.731, 0.191], [10.589, 1.269, 4.374], [6.217, 3.978, 3.474], [8.207, 6.359, 10.832], [10.146, 6.141, 3.905], [4.785, 4.606, 7.955], [1.437, 8.486, 5.893], [5.366, 6.284, 9.826], [7.661, 8.846, 10.231], [11.281, 3.777, 4.427], [3.205, 11.4, 5.99], [5.968, 11.052, 5.777], [8.407, 4.953, 1.567]], "Si": [[3.083, 1.74, 2.235], [8.791, 7.695, 10.187], [9.08, 3.565, 1.122], [2.156, 6.347, 10.949], [2.183, 0.398, 4.848], [0.371, 9.357, 5.047], [0.055, 5.343, 4.224], [1.931, 2.662, 9.064], [7.422, 10.251, 10.977], [11.225, 1.43, 7.762], [9.847, 10.641, 6.772], [11.445, 2.363, 5.167], [6.493, 3.157, 4.868], [7.309, 0.091, 5.053], [1.378, 7.006, 6.533], [5.092, 3.939, 2.314], [4.724, 10.147, 9.713], [0.078, 4.443, 10.894], [8.363, 10.094, 2.407], [11.385, 8.124, 0.291], [9.754, 11.42, 9.584], [3.822, 1.14, 10.949], [4.925, 7.256, 11.075], [6.034, 5.173, 8.883]]}}, "structure_relaxed_by_dft": {"cubic_cell_side_angstrom": 11.483, "positions_angstrom": {"Al": [[3.128, 5.261, 8.023], [4.374, 2.97, 7.172], [7.233, 5.863, 0.682], [10.282, 1.216, 2.702], [8.277, 4.922, 6.856], [2.141, 4.625, 2.082]], "Ge": [[6.439, 3.002, 11.153], [10.555, 6.252, 8.397], [11.156, 11.017, 0.804], [4.659, 11.373, 6.891], [10.267, 7.564, 2.951]], "O": [[8.095, 2.738, 0.053], [5.916, 4.301, 0.832], [3.08, 0.904, 0.834], [10.518, 3.771, 0.393], [10.03, 8.417, 10.91], [0.745, 3.425, 9.815], [2.647, 3.497, 7.779], [11.124, 0.081, 6.878], [7.616, 10.731, 3.673], [7.387, 10.071, 1.082], [1.099, 5.556, 3.048], [7.165, 5.685, 7.886], [3.601, 11.234, 10.125], [9.296, 7.427, 8.645], [2.852, 6.431, 6.832], [6.031, 10.758, 10.322], [11.482, 8.582, 3.645], [1.99, 2.917, 2.214], [0.372, 9.463, 1.03], [3.104, 2.35, 10.086], [8.48, 11.367, 10.566], [0.622, 5.939, 5.59], [9.641, 11.039, 2.018], [7.621, 3.947, 5.671], [0.507, 7.069, 7.896], [2.466, 5.672, 9.521], [1.219, 1.386, 8.394], [4.7, 10.055, 8.059], [4.528, 8.668, 10.367], [8.523, 11.298, 6.078], [5.058, 3.081, 5.611], [5.357, 1.671, 11.122], [4.582, 2.403, 2.26], [10.885, 7.04, 1.406], [4.731, 1.396, 7.777], [10.909, 5.613, 10.011], [6.018, 7.113, 0.728], [6.512, 3.833, 9.634], [9.906, 5.111, 7.272], [10.969, 2.629, 6.724], [2.945, 0.68, 3.437], [1.129, 7.564, 10.917], [9.279, 2.528, 2.324], [1.467, 1.805, 5.251], [9.498, 10.326, 8.349], [10.038, 1.356, 8.889], [1.4, 5.072, 0.311], [3.843, 4.94, 2.327], [10.412, 9.414, 5.843], [1.063, 10.718, 4.603], [0.186, 0.935, 1.623], [8.815, 8.534, 2.694], [7.087, 1.642, 4.629], [11.021, 11.112, 10.551], [3.504, 6.712, 0.194], [10.535, 1.258, 4.389], [6.214, 3.979, 3.454], [8.186, 6.338, 10.793], [10.107, 6.124, 3.915], [4.782, 4.588, 7.935], [1.428, 8.473, 5.876], [5.352, 6.272, 9.803], [7.63, 8.827, 10.194], [11.245, 3.766, 4.417], [3.177, 11.372, 5.983], [5.945, 11.03, 5.757], [8.394, 4.951, 1.573]], "Si": [[3.074, 1.739, 2.225], [8.767, 7.682, 10.154], [9.061, 3.554, 1.139], [2.153, 6.329, 10.918], [2.17, 0.394, 4.828], [0.362, 9.334, 5.02], [0.049, 5.331, 4.223], [1.933, 2.665, 9.041], [7.392, 10.23, 10.948], [11.211, 1.423, 7.758], [9.819, 10.612, 6.759], [11.408, 2.356, 5.163], [6.484, 3.152, 4.846], [7.292, 0.092, 5.04], [1.387, 6.996, 6.52], [5.082, 3.941, 2.301], [4.697, 10.124, 9.681], [0.077, 4.427, 10.883], [8.332, 10.063, 2.397], [11.356, 8.103, 0.285], [9.743, 11.385, 9.576], [3.816, 1.145, 10.913], [4.915, 7.245, 11.055], [6.028, 5.167, 8.857]]}}, "run_times": ["melt and quench on the learned potential PET-MAD-S 1.6 (with VASP's single points, to correct its pressure), 5 runs (97 to 102 atoms): 5,063 to 6,863 s each on 4 vCPUs (AMD EPYC, Intel Xeon).", "r²SCAN+rVV10 relaxation in VASP, 6 runs (97 to 102 atoms): 349 to 4,065 s each on 16 vCPUs (AMD EPYC, Intel Xeon).", "r²SCAN response to a field in VASP, 4 runs (100 to 102 atoms): 1,406 to 2,825 s each on 16 vCPUs (AMD EPYC).", "r²SCAN response to a field in VASP (again, by damped steps, as the Born charges had missed their sum rule), 3 runs (100 to 102 atoms): 1,968 to 4,938 s each on 16 vCPUs (AMD EPYC).", "r²SCAN+rVV10 force constants in VASP, 4 runs (100 to 102 atoms): 821 to 1,468 s each on 16 vCPUs (AMD EPYC, Intel Xeon).", "r²SCAN+rVV10 elastic constants in VASP, 6 runs (97 to 102 atoms): 1,669 to 3,963 s each on 16 vCPUs (AMD EPYC, Intel Xeon).", "HSE06 levels in VASP, 4 runs (100 to 102 atoms): 147 to 280 s each on 16 vCPUs (AMD EPYC, Intel Xeon).", "r²SCAN optical spectrum in VASP, 4 runs (100 to 102 atoms): 451 to 930 s each on 16 vCPUs (AMD EPYC, Intel Xeon).", "melt and quench on the learned potential PET-MAD-S 1.6 (102 atoms): 5,302 s on 4 vCPUs (AMD EPYC)."]}